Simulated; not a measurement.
{"formula": "CsK3Au4", "space_group": "R-3m", "property": "relaxed structure and formation energy", "method": {"name": "r²SCAN", "program": "our DFT code", "known_error": "On alloys and other crystals with few anions or none in our tests, it missed measured formation enthalpies by 0.05 eV per atom and volumes by 1.5% on average. Its competing phases and elements may have used any of our builds. Put on one zero, their energies agreed within 0.13 meV per atom in nine of ten, but about one magnetic run in fifty ended in another state."}, "notes": ["A learned potential took the relaxation's first steps, and DFT finished it. No distortion of lower symmetry was looked for, except any that an order of spins or orbitals brings, so the crystal may be unstable against one.", "The values with spin–orbit coupling rest on a further run, with no atom moved. All the others leave it out. In our tests on six compounds, our DFT code and VASP differed by 0.01 eV per atom on average in the coupling's effect on the formation energy.", "The hull is built from a list of measured and predicted phases of these elements, in the same method. Most of those were relaxed by a learned potential and then loosely by DFT, which in a few left the potential's cell as it was.", "In our tests the cohesive energies of 22 transition metals missed by 0.4 eV per atom on average, and a compound carries its elements' errors in proportion.", "A label such as K1 counts that element's sites, in the structure's order.", "The formation energy is relative to bcc Cs, bcc K and fcc Au.", "Our list of phases has no other structure of this formula, so none was compared.", "In an intermetallic compound, boride, carbide or silicide of a transition metal, the gap in r²SCAN can be too wide as well as too narrow."], "caution": "Some of these results are doubtful; see the notes after them.", "values": {"formation_energy_eV_per_atom": -0.302, "energy_above_hull_meV_per_atom": 44, "cohesive_energy_eV_per_atom": 2.42, "band_gap_eV": 0.3, "gap_is_direct": false, "least_direct_gap_eV": 1.7, "density_g_per_cm3": 6.59, "volume_Å3_per_atom": 32.69, "magnetic_order": "none", "formation_energy_with_spin_orbit_eV_per_atom": -0.241, "band_gap_with_spin_orbit_eV": 0.27, "least_direct_gap_with_spin_orbit_eV": 1.24, "dimensions_of_bonding": 3, "is_polar": false, "nearest_neighbours_Å": {"K–Au": 3.34, "Cs–Au": 3.55}, "neighbours": {"Cs": "8 Au (6 at 3.55 and 2 at 3.63 Å) and 6 K at 4.07 Å", "K1": "8 Au (2 at 3.34 and 6 at 3.44 Å) and 6 K at 3.99 Å", "K2": "8 Au at 3.37 to 3.79 Å, 3 K at 3.99 Å and 3 Cs at 4.07 Å", "Au1": "7 K (1 at 3.37, 3 at 3.44 and 3 at 3.49 Å) and 1 Cs at 3.63 Å", "Au2": "5 K (1 at 3.34, 3 at 3.43 and 1 at 3.79 Å) and 3 Cs at 3.55 Å"}, "shortest_distances_of_other_pairs_Å": {"Au–Au": 3.91}, "lowest_mixture_of_other_formulas": [{"formula": "Cs2K3Au4", "space_group": "P2_1/c", "share_of_atoms": 0.562, "formation_energy_eV_per_atom": -0.335, "structure_is_from": "Alexandria"}, {"formula": "K2Au3", "space_group": "Immm", "share_of_atoms": 0.312, "formation_energy_eV_per_atom": -0.369, "structure_is_from": "the Materials Project"}, {"formula": "KAu", "space_group": "Cmcm", "share_of_atoms": 0.125, "formation_energy_eV_per_atom": -0.336, "structure_is_from": "Alexandria"}], "energy_above_that_mixture_meV_per_atom": 44}, "structure": {"cell": {"a": 5.662, "c": 28.257}, "sites": [["Cs", "3a", 0, 0, 0], ["K", "3b", 0, 0, 0.5], ["K", "6c", 0, 0, 0.2478], ["Au", "6c", 0, 0, 0.1286], ["Au", "6c", 0, 0, 0.3819]], "relaxed_in": "r²SCAN", "before_relaxation": {"source": "a calculated one from the Alexandria database", "space_group": "R-3m", "cell": {"a": 5.745, "c": 28.814}, "sites": [["Cs", "3a", 0, 0, 0], ["K", "3b", 0, 0, 0.5], ["K", "6c", 0, 0, 0.2471], ["Au", "6c", 0, 0, 0.1283], ["Au", "6c", 0, 0, 0.3823]]}}, "notes_on_the_results": {"notes": ["With a gap as narrow as this crystal's, r²SCAN can put the wrong valley lowest, as it does in Ge.", "The relaxed crystal is itself among the listed phases, one from Alexandria.", "No moments survive from a start with parallel spins.", "The band gap is indirect, from Γ to the zone-boundary point k = (0, 0.5, 1). The least direct gap lies at Γ. Here k is in the reciprocal axes of the conventional cell."]}, "run_times": {"relaxation_and_ground_state": ["The learned potential PET-MAD, first guess at the structure, which DFT may not use (8 atoms): 17 s on 4 vCPUs (AMD EPYC).", "Our DFT code, r²SCAN single point, 6 runs (8 atoms): from 10 s (49 k-points, light settings) to 21 s (200 k-points) on 4 vCPUs (Intel Xeon), summing to 93 s.", "Our DFT code, r²SCAN relaxation (8 atoms, 108 k-points, 5 steps): 26 s on 4 vCPUs (Intel Xeon).", "Our DFT code, r²SCAN single point with band energies, 2 runs (8 atoms, 108 k-points): 17 s (bands at 8 k-points) and 35 s (bands at 69 k-points) on 4 vCPUs (Intel Xeon).", "Our DFT code, r²SCAN+SOC single point with band energies (8 atoms, 49 k-points, bands at 10 k-points): 9 s on 16 vCPUs (Intel Xeon).", "Together these used 15 vCPU-minutes."]}}